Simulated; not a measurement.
{"material": "A free film of polar orthorhombic (Pca2₁) Hf0.5Zr0.5O2 with (110) faces, 8 layers of cations thick, at -1.5% biaxial strain, bare", "series": ["A free film of polar orthorhombic (Pca2₁) Hf0.5Zr0.5O2 with (110) faces, 8 layers of cations thick, bare. What changes is the strain.", "A free film of a compound in the phase polar orthorhombic (Pca2₁) with (110) faces, 8 layers of cations thick, at -1.5% biaxial strain, bare. What changes is the compound.", "A free film of Hf0.5Zr0.5O2 with faces that come from the fluorite cube's {110}, 8 layers of cations thick, at -1.5% biaxial strain, bare. What changes is the phase and its face."], "method": "Plane-wave PAW DFT in VASP 6.6.1, with static nuclei and a 600 eV cutoff, on a neutral periodic film of Zr8Hf8O32 with 14 Å of vacuum and a dipole correction. It was cut from the crystal's r²SCAN+rVV10 structure (indexed on a cell of 5.249, 5.038 and 5.061 Å at 90.0°, 90.0° and 90.0°), with a face of 4.985 × 7.165 Å at 90.0°. Hf and Zr fill alternate planes, which cross the film. Energies are on a 2×1 k-mesh that is shifted off Γ. Levels are on a 2×2 one with Γ, which can miss a band's edge, and so are HSE06's energies, as differences from r²SCAN+rVV10's. One-shot HSE06 is HSE06's energy and levels on r²SCAN+rVV10's orbitals, without self-consistency. There is no vibrational energy, substrate or electrode. The learned potential PET-MAD, with an electrostatic term of ours, relaxed 232 arrangements of a face on 1 cut between the layers of cations, with the inside held, and then 10 whole films. It also relaxed 10 starts made from the forms that like films take at another thickness or strain, in a smaller cell or in a like compound, or from its own with Hf and Zr exchanged. With steps from PET-MAD, r²SCAN+rVV10 relaxed 1 structure. No larger cell was searched, and no other phase unless this film or a like one fell into it. Every atom was free, with no symmetry. The other functionals' values are single points on that structure and on its crystal's. By our own marks, a film keeps its phase if at most a twentieth of its middle layers' bonds break, as few are new, and as vectors they lie within 0.35 Å of the crystal's on average. A bond that moves by over 1.2 Å counts as broken.", "known_errors": ["r²SCAN+rVV10's bare surface energies, as means over Wulff shapes, against 17 measured on oxides, nearly all by calorimetry on powders: 28% off on average (our mark is 25%), and 7 are too large in size; the changes between them are 79% off (mark 50%), and 37 of 49 go the right way. This missed our marks. The measurements disagree too: monoclinic ZrO2 has 3.45 J/m² by its heat of solution (Radha et al., 2009), and 1.93 by that of adsorbing water (Drazin and Castro, 2015).", "r²SCAN+rVV10's shifts of the outer atoms, against 18 from diffraction on TiO2, Al2O3, MgO and ZnO: 64% off on average (our mark is 40%), and 12 are too large in size; 16 of 18 have the right sign. This missed our marks.", "The crystals' ionisation energies in HSE06, one-shot or self-consistent, against 9 from photoemission on oxides and GaN: 7% off on average (our mark is 10%), and 3 are too large in size; the changes between them are 71% off (mark 50%), and 24 of 27 go the right way. This missed our marks.", "A search with twice the effort, from another seed, found a lower form, by over 0.02 J/m², in 0 of 40 bare films that keep their phase. The largest gain was 0.00 J/m², or 0% of their mean surface energy.", "The records give the forms so found, but a film with no such start may have missed as much.", "In PBEsol, Quantum ESPRESSO's energies for each area differ from VASP's by 1.1% on average, in 82 of our bare films.", "On average over the 306 of our bare Hf0.5Zr0.5O2 films that had both, one-shot HSE06 differs from self-consistent HSE06 by 0.2% in the energy for each area, +0.05 eV (+0.6%) in the ionisation energy and +0.13 eV (+2.4%) in the gap."], "thickness_at_the_crystal's_density_nm": 1.47, "r²SCAN+rVV10_phase": "Of the 78 bonds that its middle has as cut, it has broken 0, and it has made 0 new. As vectors they lie 0.08 Å from the crystal's. The coordination there is 6.8. So it keeps its phase.", "energies": {"about": "The film's energy over that of its crystal under the same strain, for the area of its two faces, so it's their mean.", "surface_energy_J_per_m2": {"r²SCAN+rVV10": 2.052, "r²SCAN": 1.804, "PBEsol": 1.669, "LDA": 1.867, "one-shot HSE06": 1.669, "HSE06": 1.666, "spread_as_percent_of_the_main_value": 19}, "the_compound's_usual_phase": "monoclinic (P2₁/c)", "the_film's_energy_over_that_phase's_crystal_meV_per_cation": {"r²SCAN+rVV10": 633.0, "r²SCAN": 586.7, "PBEsol": 538.2, "LDA": 561.1, "one-shot HSE06": 554.0, "HSE06": 553.5}, "its_own_crystal's_part_of_that_meV_per_cation": {"r²SCAN+rVV10": 61.1, "r²SCAN": 83.9, "PBEsol": 73.2, "LDA": 41.0, "one-shot HSE06": 88.8, "HSE06": 89.2}}, "r²SCAN+rVV10_stress": {"about": "The film's stress beyond its crystal's, as the mean of its two faces. It's positive where a face would shrink, and x is along the cell's first axis.", "surface_stress_N_per_m": {"xx": -2.88, "yy": 0.89, "xy": -0.02}, "the_crystal's_own_GPa": {"xx": -6.63, "yy": -7.35, "xy": 0.02}}, "r²SCAN+rVV10_polarisation": {"cations'_mean_shift_against_the_anions_along_x_y_and_the_normal_A": {"in_the_crystal": [-0.304, 0.0, 0.0], "in_the_film's_middle": [-0.295, 0.0, 0.0]}, "about_that_shift": "The film's is the crystal's, plus the mean change in each middle cation's offset from the centre of the 8 anions that are its nearest in the unstrained crystal.", "that_shift_in_the_middle_along_the_crystal's_as_percent_of_it": 97}, "levels_eV": {"the_top's_vacuum_over_the_bottom's": {"r²SCAN+rVV10": 0.0, "r²SCAN": 0.0, "PBEsol": 0.01, "LDA": 0.01, "HSE06": -0.01}, "about_the_edges": "Against the vacuum beside each face. The film's own edges are its last filled and first empty levels, wherever in the film they lie. The crystal's edges are those of the bulk, placed by the mean potential at the middle layers' cations, so they leave out surface states and confinement.", "the_film's_own_edges": {"r²SCAN+rVV10": {"top": {"ionisation_energy": 5.67, "electron_affinity": 1.75}, "bottom": {"ionisation_energy": 5.68, "electron_affinity": 1.76}, "gap": 3.92}, "one-shot HSE06": {"top": {"ionisation_energy": 6.42, "electron_affinity": 1.3}, "bottom": {"ionisation_energy": 6.43, "electron_affinity": 1.31}, "gap": 5.12}, "HSE06": {"top": {"ionisation_energy": 6.35, "electron_affinity": 1.36}, "bottom": {"ionisation_energy": 6.35, "electron_affinity": 1.36}, "gap": 4.99}}, "the_crystal's_edges": {"r²SCAN+rVV10": {"top": {"ionisation_energy": 6.15, "electron_affinity": 1.52}, "bottom": {"ionisation_energy": 6.16, "electron_affinity": 1.52}, "gap": 4.63}, "one-shot HSE06": {"top": {"ionisation_energy": 6.9, "electron_affinity": 1.03}, "bottom": {"ionisation_energy": 6.91, "electron_affinity": 1.03}, "gap": 5.87}, "HSE06": {"top": {"ionisation_energy": 6.83, "electron_affinity": 1.05}, "bottom": {"ionisation_energy": 6.83, "electron_affinity": 1.06}, "gap": 5.78}}}, "r²SCAN+rVV10_structure": {"about": "Coordinations are Hoppe's effective ones, with their weighted bond lengths. An anion's charge is Bader's, with its hydrogens'. A face's anions are those down to 1.2 Å under its outer layer of cations.", "space_group_within_0.05_A": "P2_1", "its_cut_leaves_two_like_faces": true, "the_crystal": {"coordination": 6.8, "bond_A": 2.128, "bader_charge_e": 2.67, "anions": ["4 O on 3 cations at 2.10 Å, -1.33 e", "4 O on 4 cations at 2.17 Å, -1.34 e"]}, "layers_of_cations_from_the_top": {"coordination": [5.4, 6.6, 6.9, 6.8, 6.8, 6.9, 6.7, 5.4], "bond_A": [2.062, 2.121, 2.125, 2.128, 2.128, 2.125, 2.121, 2.062], "bader_charge_e": [2.58, 2.65, 2.67, 2.67, 2.67, 2.67, 2.65, 2.58]}, "spacings_between_them_A": [1.346, 2.216, 1.528, 2.124, 1.528, 2.216, 1.345], "their_changes_from_the_crystal's_percent": [-16.5, 7.5, -5.2, 3.0, -5.2, 7.5, -16.5], "each_face's_anions_and_any_foreign_ones_inside": {"top": ["1 O on 2 cations at 2.01 Å, -1.26 e", "4 O on 3 cations at 2.09 Å, -1.31 e"], "bottom": ["1 O on 2 cations at 2.01 Å, -1.26 e", "4 O on 3 cations at 2.09 Å, -1.31 e"]}, "cell_A": [[4.985, 0.0, 0.0], [0.0, 7.165, 0.0], [0.0, 0.0, 27.2]], "fractional_positions": {"O": "0.5047 0.5209 0.7426; 0.0699 0.1238 0.7413; 0.9937 0.5089 0.7365; 0.5774 0.0084 0.7224; 0.1006 0.7954 0.6930; 0.4951 0.2969 0.6639; 0.6041 0.6856 0.6611; 0.9887 0.2907 0.6609; 0.4955 0.9974 0.6087; 0.1118 0.6099 0.6080; 0.9970 0.9865 0.6052; 0.6150 0.4892 0.5747; 0.1155 0.2784 0.5605; 0.4980 0.7823 0.5292; 0.9960 0.7685 0.5267; 0.6131 0.1554 0.5267; 0.1132 0.0908 0.4732; 0.4962 0.4777 0.4732; 0.9981 0.4639 0.4706; 0.6158 0.9677 0.4393; 0.1148 0.7569 0.4251; 0.4972 0.2597 0.3947; 0.6119 0.6364 0.3919; 0.9956 0.2489 0.3912; 0.4890 0.9558 0.3390; 0.1043 0.5606 0.3388; 0.9953 0.9495 0.3360; 0.6009 0.4511 0.3069; 0.0766 0.2380 0.2773; 0.4937 0.7376 0.2633; 0.5694 0.1232 0.2586; 0.0044 0.7255 0.2575", "Zr": "0.7433 0.7428 0.7276; 0.2387 0.0520 0.6761; 0.7411 0.2344 0.5978; 0.2451 0.5289 0.5365; 0.7452 0.7171 0.4634; 0.2412 0.0116 0.4021; 0.7390 0.1945 0.3238; 0.2435 0.5035 0.2723", "Hf": "0.7562 0.2821 0.7247; 0.2454 0.5287 0.6771; 0.7485 0.7587 0.5925; 0.2460 0.0115 0.5414; 0.7459 0.2347 0.4584; 0.2488 0.4875 0.4074; 0.7454 0.7177 0.3227; 0.2564 0.9644 0.2752"}}, "run_times": ["a crystal's r²SCAN+rVV10 relaxation in VASP, with steps from PET-MAD, 2 runs (12 atoms): 219 to 255 s each on 16 vCPUs (AMD EPYC).", "a crystal's r²SCAN+rVV10 relaxation in VASP, with steps from PET-MAD (12 atoms): 534 s on 8 vCPUs (AMD EPYC).", "a search of the faces with the learned potential PET-MAD, 2 runs (48 atoms): 124 to 259 s each on 16 vCPUs (AMD EPYC).", "a film's r²SCAN+rVV10 relaxation in VASP, with steps from PET-MAD (48 atoms): 421 s on 16 vCPUs (AMD EPYC).", "relaxations with the learned potential PET-MAD, 4 runs (48 atoms): 25 to 83 s each on 8 vCPUs (AMD EPYC, Intel Xeon).", "a film's single points in VASP, in r²SCAN+rVV10, r²SCAN, PBEsol and the LDA, with Bader's charges by critic2 (48 atoms): 333 s on 16 vCPUs (AMD EPYC).", "a film's one-shot HSE06 single point in VASP, after one in r²SCAN+rVV10 (48 atoms): 1,134 s on 16 vCPUs (Intel Xeon).", "a film's HSE06 single point in VASP, after one in r²SCAN+rVV10 (48 atoms): 4,048 s on 32 vCPUs (AMD EPYC).", "a crystal's single points in VASP, in r²SCAN+rVV10, r²SCAN, PBEsol and the LDA, with Bader's charges by critic2, 2 runs (12 atoms): 133 to 154 s each on 8 vCPUs (AMD EPYC, Intel Xeon).", "a crystal's one-shot HSE06 single point in VASP, after one in r²SCAN+rVV10, 4 runs (12 atoms): 177 to 233 s each on 8 vCPUs (AMD EPYC).", "a crystal's HSE06 single point in VASP, after one in r²SCAN+rVV10, 4 runs (12 atoms): 620 to 1,308 s each on 32 vCPUs (AMD EPYC, Intel Xeon).", "a crystal's single points in VASP, in r²SCAN+rVV10, r²SCAN, PBEsol and the LDA, with Bader's charges by critic2, 2 runs (12 atoms): 215 to 322 s each on 16 vCPUs (AMD EPYC)."]}